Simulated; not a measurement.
{"material": "amorphous Zn₆₇Ge₂₅Ga₈ oxide", "nominal_atomic_percent": {"Ga": 3.49, "Ge": 10.92, "O": 56.33, "Zn": 29.26}, "how_its_cells_were_made": "The learned potential PET-MAD-S 1.6 cooled 6 melts of about 103 atoms (starting temperature 3200 to 3700 K) at 71 to 81 K/ps, with its pressure corrected to DFT's, to 45% of their starting temperature, and then to 300 K in a few ps. VASP, in r²SCAN+rVV10 without spin, then relaxed each glass's atoms and volume at 0 K. Springs kept the hot anions from pairing. So fast a quench leaves more disorder than a real glass has, and the composition may really crystallise or unmix.", "cell": "Number 3 of 6. One cell's values scatter about the glass's.", "atoms_in_the_cell": {"Ga": 2, "Ge": 12, "O": 57, "Zn": 30}, "structure": {"method": "A learned potential's quench, last relaxed in r²SCAN+rVV10 by our DFT code.", "cubic_cell_side_angstrom": 11.005, "positions_angstrom": {"Ga": [[6.17, 3.96, 10.24], [2.65, 8.79, 1.66]], "Ge": [[6.93, 6.32, 4.14], [0.84, 0.02, 2.76], [1.84, 3.29, 0.46], [2.54, 1.27, 5.11], [0.75, 9.85, 8.77], [9.85, 1.24, 7.43], [10.3, 5.05, 1.96], [6.87, 5.09, 7.51], [1.92, 7.57, 6.82], [5.31, 10.52, 8.96], [7.59, 9.13, 4.97], [0.52, 3.91, 7.26]], "O": [[2.15, 10.58, 1.62], [1.25, 7.65, 1.92], [8.9, 7.7, 8.92], [10.84, 5.14, 8.32], [1.94, 4.88, 10.59], [2.71, 2.22, 10.34], [6.34, 7.69, 10.97], [6.14, 6.71, 7.66], [5.27, 0.36, 2.39], [0.24, 9.7, 3.76], [1.36, 1.36, 3.78], [4.68, 0.76, 7.87], [2.22, 3.74, 7.57], [0.33, 7.02, 6.3], [8.64, 9.69, 6.26], [5.61, 3.39, 3.29], [10.04, 5.87, 0.4], [8.35, 1.76, 8.07], [2.63, 6.8, 8.24], [7.04, 10.32, 9.08], [0.59, 8.5, 9.8], [3.24, 7.87, 5.72], [10.21, 10.66, 8.33], [10.18, 6.18, 3.31], [6.17, 2.11, 10.12], [6.64, 6.93, 2.56], [3.55, 10.86, 4.93], [10.02, 1.23, 5.73], [5.35, 6.07, 4.91], [8.3, 10.05, 3.65], [2.02, 1.0, 6.73], [1.6, 9.28, 7.29], [0.04, 2.39, 8.08], [0.13, 2.9, 10.98], [3.75, 5.91, 2.05], [3.48, 2.7, 4.66], [2.35, 5.45, 4.54], [1.91, 10.98, 9.34], [10.95, 4.11, 5.61], [7.73, 4.76, 4.11], [7.38, 4.93, 9.21], [0.95, 4.43, 2.0], [8.04, 7.42, 4.93], [9.35, 8.61, 1.26], [6.3, 4.51, 0.92], [5.99, 3.75, 6.78], [3.33, 7.89, 0.18], [4.72, 10.69, 10.61], [3.03, 3.0, 1.82], [8.09, 0.87, 0.65], [8.44, 5.34, 6.76], [10.46, 0.52, 1.87], [9.21, 3.66, 2.04], [4.03, 8.46, 2.82], [4.47, 9.17, 8.13], [4.69, 4.21, 9.17], [5.87, 9.16, 5.19]], "Zn": [[5.1, 2.56, 8.22], [4.62, 4.28, 1.81], [10.07, 7.75, 10.61], [0.55, 5.89, 4.7], [8.78, 10.45, 1.78], [3.44, 8.13, 9.39], [9.71, 2.07, 1.0], [3.34, 10.39, 6.87], [5.07, 7.71, 6.4], [3.0, 4.98, 8.87], [6.01, 0.82, 0.7], [2.95, 0.4, 10.95], [2.14, 6.22, 0.97], [2.03, 1.84, 8.52], [7.32, 3.84, 2.42], [3.58, 6.82, 3.92], [9.12, 4.36, 5.27], [7.72, 7.7, 1.22], [4.49, 1.85, 3.11], [4.81, 9.99, 3.7], [4.99, 7.23, 1.28], [9.76, 6.59, 7.54], [2.29, 3.94, 3.44], [7.06, 7.04, 9.4], [8.49, 9.44, 8.15], [7.83, 1.1, 9.72], [10.6, 8.09, 2.73], [5.13, 4.02, 5.07], [10.81, 4.63, 10.11], [9.88, 10.58, 4.9]]}}, "density": {"method": "The volume that VASP's r²SCAN+rVV10 gave after the learned potential's quench.", "known_error": "It was 4% from the measured density (root mean square) in 45 oxide glasses and dense films.", "g_per_cm3": 4.84}, "thermal_conductivity": {"method": "Calculated by the harmonic theory of Allen and Feldman, in r²SCAN+rVV10 without spin, by our plane-wave PAW DFT code. That relaxed the cell's atoms again at its volume, to 0.003 eV/Å, and found its force constants by perturbation theory, at 500 eV and Γ. They were interpolated to 4×4×4 wavevectors, with the long-ranged forces of the Born charges. A mode's diffusivity sums its couplings to the others by the heat flux, and we gave that sum's delta function a Gaussian's standard deviation of 0.95 meV, which is four spacings of the lower half of the modes. The modes have Bose–Einstein statistics, and the structure is frozen at every temperature. Anharmonicity, the long free paths of sound waves, any electrons' heat and a film's interfaces are left out.", "known_error": "It usually reads low, and it failed its check on films. For about 55 bulk oxide glasses at room temperature, it gave a median 0.8 of the measured value, and 0.65 to 1.1 for eight in ten. About a quarter of those were measured as diffusivities, which we multiplied by our own heat capacities. For 19 oxide and nitride films the median was 0.8 too, but that range was 0.5 to 1.6, and it predicted the changes between one laboratory's films no better than assuming none. In–Zn and In–Ga–Zn oxides read 0.45 to 0.75, and no oxide of Hf or Zr could be checked. Other temperatures are nearly unchecked, and the cold values can be much lower still, as Si₃N₄'s was at 100 K.", "at_300_k_w_per_m_k": 0.628, "along_x_y_and_z_at_300_k_w_per_m_k": [0.613, 0.633, 0.638], "by_temperature_w_per_m_k": {"100 K": 0.401, "150 K": 0.499, "200 K": 0.56, "250 K": 0.6, "300 K": 0.628, "400 K": 0.663, "500 K": 0.682, "600 K": 0.694}}, "dielectric_response": {"method": "Perturbation theory in r²SCAN+rVV10 by our DFT code, on a shifted 2×2×2 mesh, with the ions' part from the harmonic modes at Γ. One soft mode can dominate that part in a cell.", "known_error": "These weren't themselves checked against measurements. In 356 oxide cells both constants were a median 2% above those of a method in VASP, whose static constant erred by about 25% against measured oxides. That one was 1.6 to 1.8 times too high for five of nine films with much La or Zr, and only 0.4 to 0.6 of the four highest measured constants, those of Nb₂O₅, SrTa₂O₆, LaLuO₃ and a bismuth borate.", "electronic_dielectric_constant": 3.52, "static_dielectric_constant": 10.2, "mean_born_charges_e": {"Ga": 2.64, "Ge": 3.21, "O": -1.87, "Zn": 2.09}}, "run_times": ["r²SCAN+rVV10 relaxation, perturbation theory with a field and Allen–Feldman sums in our DFT code (101 atoms): 619 s on 16 vCPUs (AMD EPYC)."]}